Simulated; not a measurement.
{"material": "amorphous Hf₂Y₂O₇ on InGaAs₂", "family": "amorphous insulators on silicon, germanium and other cubic channels", "design": {"channel": "InGaAs2", "host": "Hf", "guest": "Y", "share": 0.5, "nitrogen": 0}, "what": "band alignment of amorphous Hf₂Y₂O₇ and InGaAs₂(001), as the mean of 10 stacks", "method": "A stack is periodic, with two abrupt interfaces on InGaAs₂(001), and has no native oxide, interlayer, hydrogen or fixed charge. Both of the channel's faces end in Ga and In. The insulator has just enough extra anions to take the electrons of the faces' cut bonds. The channel is an unstrained, ordered cell of eight atoms, and not a random alloy. The insulator was melted and quenched between the faces by the learned potential PET-MAD, with every mass set to 25 u, under restraints that keep the channel whole, its back bonds free of anions, the anions apart and the film unpolarised. Then r²SCAN relaxed it for up to about eight steps at one k-point, with the channel's inner planes held, and lined up the two sides by the potentials at their atoms. The insulator's edges are medians over 6 cells of the glass alone, which PET-MAD quenched and r²SCAN relaxed. They are from PBE0 with 1/ε∞ of exact exchange, in one snapshot of PET-MAD's zero-point and 300 K vibrations. The channel's edges are HSE06's at r²SCAN's lattice, with the valence edge raised as spin–orbit coupling raises r²SCAN's. The code is our DFT code, but for the channel's lattice and spin–orbit shift and the glass's ε∞, which are VASP's. The optical permittivity is from r²SCAN in VASP.", "check_against_measurements": {"summary": "This method failed its check, against internal photoemission from one group on 12 channels and photoemission from seven groups on silicon. Between channels, a change in the insulator's conduction edge over the channel's valence edge was 0.68 eV off (root mean square), where 0.5 was allowed and predicting no change gives 0.70. A change of insulator was 0.69 eV off for electrons, against 0.64, and 0.87 for holes, against 0.92. Without silica, both were about twice as far off as predicting no change. Against internal photoemission, the conduction edges of insulators other than silica lay 0.5 eV too low on silicon, on average, and 0.5 eV too high on germanium. Barriers for holes were 0.7 eV too high on average, and Al₂O₃'s and HfO₂'s on silicon 0.9 to 2.3 eV too high. Nine of the alloy channels weren't compared, SiGe among them. The channel's gap, which the barrier for electrons subtracts, is unchecked, as are the density, the permittivity and the bonds.", "properties": {}}, "caveats": ["The potential feels no long-range field, and it sets where the ions near the interface end up, and so the interface's dipole. Melting eight pairs again in r²SCAN moved their mean barriers by up to 0.7 eV, and the standard errors leave that out.", "A stack has a gap if r²SCAN gives it over 0.3 eV at its one k-point. The others are averaged in, and the mean is unsound if they are the majority.", "By our own rule, a cell is partly crystallised if its cations' strongest Bragg peak is over half a perfect crystal's. Glassy ones have 0.15 to 0.4 of it, and some lie between.", "The hybrid's gaps of these glasses can miss those of real films by about 2 eV either way. Silica's is 9.9 eV against a measured 8.9 (Afanas'ev and Stesmans, 2000)."], "against_photoemission": "This very pair wasn't compared. In the check's HfO₂ on InGaAs₂, the insulator's conduction edge over the channel's valence edge is within 0.1 eV of one group's measured value, and the barrier for holes is 0.55 eV above what follows from that group's gap of the insulator. This design may miss by another amount.", "percent_of_stacks_with_a_gap": 100.0, "channel_gap_ev": 0.52, "values": {"electron_barrier_ev": 2.88, "hole_barrier_ev": 2.784, "insulator_gap_ev": 6.184, "density_g_cm3": 7.044, "optical_permittivity": 3.93}, "standard_errors_of_sampling": {"electron_barrier_ev": 0.118, "hole_barrier_ev": 0.074, "insulator_gap_ev": 0.122, "density_g_cm3": 0.071, "optical_permittivity": 0.045}, "standard_deviation_between_stacks_ev": 0.201, "with_the_glass_edges_from": {"r2scan": {"electron_barrier_ev": 2.135, "hole_barrier_ev": 1.799}, "hse06": {"electron_barrier_ev": 2.46, "hole_barrier_ev": 2.506}, "dielectric_dependent_pbe0_at_rest": {"electron_barrier_ev": 2.829, "hole_barrier_ev": 2.922}}, "partly_crystallised_but_counted_with_the_rest": {"stacks": "0 of 10", "cells_of_the_glass": "0 of 6"}, "definitions": "The barrier for holes is the channel's valence edge less the insulator's, and that for electrons is the insulator's conduction edge less the channel's. By our own rule, the glass's valence edge passes over one filled level for every 20 anions, which in oxides usually puts it 0.2 to 0.7 eV under the highest, and with nitrogen can put it further. Its conduction edge passes over up to as many empty levels that are spread over fewer than ten atoms.", "run_times": ["r²SCAN and HSE06 on the channel's crystal in our DFT code (8 atoms): 279 s on 16 vCPUs (AMD EPYC).", "melt, quench and vibrations of the glass with PET-MAD, 6 runs (99 atoms): 831 to 927 s each on 4 vCPUs (Intel Xeon).", "r²SCAN relaxation of the glass in our DFT code, 6 runs (99 atoms): 112 to 301 s each on 16 vCPUs (AMD EPYC, Intel Xeon).", "levels of the glass in our DFT code, once with HSE06 and twice with dielectric-dependent PBE0, 6 runs (99 atoms): 342 to 863 s each on 16 vCPUs (AMD EPYC, Intel Xeon).", "melt and quench of the insulator on the channel with PET-MAD, 10 runs (232 atoms): 540 to 1,072 s each on 16 vCPUs (AMD EPYC, Intel Xeon).", "r²SCAN relaxation of the stack in our DFT code, 10 runs (232 atoms): 358 to 1,232 s each on 16 vCPUs (AMD EPYC, Intel Xeon)."]}